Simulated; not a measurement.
{"formula": "Rb2GeF6", "space_group": "P-3m1", "property": "effective masses", "method": {"name": "r²SCAN without spin–orbit coupling or phonons, as the bare bands' conductivity masses, averaged over each edge's carriers at 300 K", "program": "The DFT code and BoltzTraP2 26.3.1", "known_error": "We have no test on bands as narrow as its holes', whose masses depend strongly on the functional, and whose real carriers often hop as small polarons, while in our tests the electrons' masses of 12 semiconductors were 8% off HSE06's."}, "notes": ["A carrier's mass is the harmonic mean over directions.", "The distance to the next band is the least at one k-point, among the states within 0.1 eV of the edge.", "Values are capped at 50 mₑ. A heavier mass is only rough, and the interpolation's noise can make it far too light.", "Coordinates of k are in the reciprocal axes of the conventional cell.", "The remaining notes are on the crystal's structure and ground state.", "The gap of a halide in r²SCAN is typically 25 to 35% too narrow, by our tests."], "values": {"electron_mass_mₑ": 0.62, "electron_masses_by_direction_mₑ": {"in the ab plane": 0.61, "along c": 0.65}, "electron_density_of_states_mass_mₑ": 0.61, "effective_density_of_conduction_states_at_300_K_per_cm3": 1.2e+19, "conduction_bottom_at": "Γ", "distance_to_the_next_conduction_band_eV": 3.46, "hole_mass_mₑ": 23, "hole_masses_by_direction_mₑ": {"in the ab plane": 18, "along c": "over 50"}, "hole_density_of_states_mass_mₑ": 36, "effective_density_of_valence_states_at_300_K_per_cm3": 5.4e+21, "valence_top_at": "near k = (0.03, 0.03, 0.26)", "distance_to_the_next_valence_band_eV": 0.0}, "structure": {"cell": {"a": 5.828, "c": 4.771}, "sites": [["Rb", "2d", "1/3", "2/3", 0.3018], ["Ge", "1a", 0, 0, 0], ["F", "6i", 0.1481, 0.8519, 0.7868]], "relaxed_in": "r²SCAN", "starting_structure": "a measured one from the Crystallography Open Database"}, "ground_state": {"method": "r²SCAN", "program": "dft", "energy_above_hull_meV_per_atom": 0, "magnetic_order": "none"}, "notes_on_the_results": {"notes": ["Holes, whose edge lies at a point near k = (0.03, 0.03, 0.26): 18.2 mₑ in the ab plane and 53 along c, with a harmonic mean of 23.3. Their density-of-states mass, with all bands and valleys, is 36.1 mₑ. At the edge's own wavevector, the next band lies 0.01 eV lower. Among the states within 0.1 eV of the edge, that vertical distance falls to zero."]}, "run_times": {"this_property": ["r²SCAN single point with band energies, 4 runs (9 atoms, 80 k-points): from 4 s (bands at 29 k-points) to 8 s (bands at 53 k-points) on 4 vCPUs (AMD EPYC), summing to 24 s.", "r²SCAN single point with band energies, 2 runs (9 atoms, 80 k-points, bands at 320 k-points): 5 to 6 s each on 16 vCPUs (AMD EPYC).", "BoltzTraP2, band interpolation and Boltzmann transport (9 atoms, 6 bands, 140 irreducible k-points): 8 s on 4 vCPUs (AMD EPYC).", "Together these used 5.1 vCPU-minutes."]}}